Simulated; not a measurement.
{"formula": "NaLi4F6", "space_group": "Cmcm", "property": "orbital make-up of the electronic states", "method": {"name": "r²SCAN, with Löwdin's projections of the states", "program": "our DFT code", "known_error": "In our tests on 61 crystals, our DFT code and VASP agreed within 0.05 eV on a centre and 1 point on a share nine times in ten, but another choice of orbitals often changes a share by 10 to 60% of itself, and typically moves a centre by 0.1 eV, or by 0.3 for an early metal's d and 0.7 for a metal's p."}, "notes": ["Our DFT code projects the states on free atoms' orbitals, made orthogonal by Löwdin's method, and our own script averages over energy, so counts and shares are approximate.", "A shell's centre is the mean energy of the middle 80% of its filled states, over all its element's atoms, and its marks are the means around their 10% and 90% points. Its count includes its share of the bonds, so a formally empty shell has one too.", "What a shell has below the lowest energy that is counted, as in the 2s bands of N, O and F, is left out, so its count can be short.", "Energies are from the Fermi level, and states are counted down to −12 eV. A shell may have gaps between its marks, so its centre is a mean and needn't be a level. Weight in a distant band can pull a mark far out, and the centre too.", "Densities of states are of both spins, and are converged to about 5%, except beside narrow peaks and in dips. Those at the Fermi level are averaged over about 0.1 eV, so beside a steep edge they take in its tail.", "The rest of the states lies in shells that aren't named, such as most elements' outer s, or in no orbital, as between the atoms. Most metals' empty p shells aren't projected on, so their neighbours' counts and shares take in part of that weight.", "The remaining notes are on the crystal's structure and ground state.", "r²SCAN can give a metal moments that are too large, or that the real one lacks, and can choose the wrong order."], "caution": "The crystal's structure or ground state is in some doubt; see the notes after the results.", "structure": {"cell": {"a": 2.859, "b": 9.727, "c": 14.472}, "sites": [["Na", "4c", 0, 0.1436, 0.25], ["Li", "8f", 0, 0.103, 0.6283], ["Li", "8f", 0, 0.3604, 0.5429], ["F", "4a", 0, 0, 0], ["F", "4c", 0, 0.8208, 0.25], ["F", "8f", 0, 0.2699, 0.0798], ["F", "8f", 0, 0.4699, 0.6547]], "relaxed_in": "r²SCAN", "starting_structure": "a calculated one from the Alexandria database"}, "values": {"filled_shells": {"F 2p": {"electrons_per_atom": 5.7, "centre_eV": -1.26, "lower_mark_eV": -2.5, "upper_mark_eV": -0.4}}, "states_at_the_fermi_level_per_eV_per_atom": 0.46, "mean_states_per_eV_per_atom_in_ranges_from_the_fermi_level": {"−1.5 to 0 eV": 1.3, "−0.3 to 0 eV": 0.7, "0 to 0.3 eV": 0.3, "0 to 1.5 eV": 0.061}, "shares_at_the_fermi_level_percent": {"F 2p": 99, "the rest": 1}, "states_at_the_fermi_level_per_eV_per_atom_of_its_element": {"F 2p": 0.84}}, "ground_state": {"method": "r²SCAN", "program": "our DFT code", "energy_above_hull_meV_per_atom": 72, "magnetic_order": "ferromagnetic", "kind_of_order_is_decided_in_this_method": false}, "notes_on_the_results": {"notes": ["Within 1.5 eV of the Fermi level the density of states, per eV and atom and averaged over about 0.1 eV, is highest (1.85) at −0.55 eV. It stays above half of that from −1.58 to −0.23 eV, which reaches beyond those 1.5 eV. Within 1.5 eV of the Fermi level it is lowest (0.000) at the upper end of that range.", "The remaining notes are on the crystal's structure and ground state.", "The magnetic order is undecided, since the lowest states are too close to rank with confidence.", "The ground state's Fermi level lies about 0.3 eV below a gap of about 9.3 eV, with 2 holes between them for every 22 atoms. The crystal's carriers and moments are those of holes in its anions' p bands. A functional without exact exchange spreads such holes too far, and so can a hybrid on the same symmetric structure. A real crystal would probably trap them, on single anions or in bonds between two, and not be a magnetic metal."]}, "run_times": {"this_property": ["Our DFT code, r²SCAN single point with density of states (22 atoms, 507 k-points, 2,880-point k-mesh for the density of states, spin-polarised): 2.7 min on 16 vCPUs (Intel Xeon)."]}}